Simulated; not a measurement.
{"formula": "La8Co4Au", "space_group": "C2/m", "property": "Bader charges", "method": {"name": "r²SCAN, with Bader's analysis of the density", "program": "our DFT code", "known_error": "In our tests on over 100 crystals, our DFT code's and VASP's mean charges of an element differed by 0.01 e in the median, and by about 0.3 e at most, in perchlorates, where our DFT code's match a calculation with all the electrons."}, "notes": ["Sites are numbered by element in the order of the structure's list, and are given only where an element's atoms differ by 0.05 e or more.", "A Bader charge is not an oxidation state: in a salt it's usually smaller, and in an alloy it also counts how the atoms share the space.", "Our own script averages the atoms' charges, and gives any maximum of the density on a bond between two like atoms of a non-metal or metalloid to those atoms.", "Electrons between the atoms, as in an electride, count as an atom's unless the density has a maximum there.", "The values leave out spin–orbit coupling.", "The remaining notes are on the crystal's structure and ground state.", "r²SCAN puts the magnetic metals Cr, Fe and Co too low in energy beside many of their compounds, so one that has been made can seem unstable, most of all where that element is among its competing phases."], "caution": "The crystal's structure or ground state is in some doubt; see the notes after the results.", "structure": {"cell": {"a": 13.302, "b": 8.258, "c": 8.787, "beta": 128}, "sites": [["La", "4i", 0.1714, 0, 0.1778], ["La", "4i", 0.2771, 0, 0.8393], ["La", "8j", 0.054, 0.2932, 0.3262], ["Co", "4g", 0, 0.3327, 0], ["Co", "4i", 0.1896, 0, 0.46], ["Au", "2c", 0, 0, 0.5]], "relaxed_in": "r²SCAN", "starting_structure": "a calculated one from the Alexandria database"}, "values": {"mean_charges_e": {"La": 0.83, "Co": -1.31, "Au": -1.43}, "charges_of_unlike_sites_e": {"La1": 0.74, "La2": 0.92, "La3": 0.84, "Co1": -1.42, "Co2": -1.2}, "mean_basin_volumes_Å3": {"La": 31.8, "Co": 23.2, "Au": 33.2}}, "ground_state": {"method": "r²SCAN", "program": "our DFT code", "energy_above_hull_meV_per_atom": 108, "magnetic_order": "none"}, "notes_on_the_results": {"notes": ["The remaining notes are on the crystal's structure and ground state.", "The crystal's relaxation moved far from the starting structure."]}, "run_times": {"this_property": ["Our DFT code, r²SCAN single point with Bader charges (13 atoms, 252 k-points): 30 s on 16 vCPUs (AMD EPYC)."]}}